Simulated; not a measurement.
{"formula": "Ni3Sn", "space_group": "Fm-3m", "property": "Mössbauer parameters", "of": {"nucleus": "119Sn"}, "method": {"name": "r²SCAN", "program": "dft", "known_error": "In our tests its isomer shifts missed 27 measured ones by 0.12 mm/s on average, and its splittings were typically a quarter off, and too large for tin(II)."}, "notes": ["The parameters are for atoms at rest.", "The isomer shift is against CaSnO₃ or SnO₂, from the density at the nucleus by a straight line that is fitted to measured shifts. How well it ranks similar crystals hasn't been tested.", "The values leave out spin–orbit coupling."], "caution": "The crystal's structure or ground state is in some doubt; see the notes after the results.", "structure": {"cell": {"a": 5.864}, "sites": [["Ni", "4a", 0, 0, 0], ["Ni", "8c", 0.25, 0.25, 0.25], ["Sn", "4b", 0.5, 0.5, 0.5]], "relaxed_in": "r²SCAN", "starting_structure": "a calculated one from the Materials Project"}, "values": {"sites": {"Sn": {"isomer_shift_mm_per_s": 1.28, "quadrupole_splitting_mm_per_s": 0}}}, "ground_state": {"method": "r²SCAN", "program": "dft", "energy_above_hull_meV_per_atom": 56, "magnetic_order": "none"}, "notes_on_the_results": {"notes": ["By Löwdin's projections, Sn's valence shell holds 1.41 s and 3.23 p electrons. These counts move charge from anions to cations, so they compare only between sites with like neighbours, and to about 0.03 electron. In a few test crystals an s electron was worth about +3.6 mm/s of shift, and a p electron −0.4.", "The remaining notes are on the crystal's structure and ground state.", "Another structure of this formula, a measured one (COD 9014799) in space group Pm-3m, lies 51 meV per atom below the crystal."]}, "run_times": {"this_property": ["r²SCAN single point with electric field gradients, 2 runs (4 atoms): 7 s (20×20×20 k-mesh) and 14 s (27×27×27 k-mesh) on 4 vCPUs (AMD EPYC).", "r²SCAN single point (4 atoms, 16×16×16 k-mesh): 5 s on 4 vCPUs (AMD EPYC).", "Together these used 1.7 vCPU-minutes."]}}